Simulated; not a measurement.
{"material": "amorphous Al₅₉Sr₂₉Hf₁₂ oxide", "nominal_atomic_percent": {"Al": 24.43, "Hf": 4.97, "O": 58.59, "Sr": 12.01}, "how_its_cells_were_made": "The learned potential PET-MAD-S 1.6 cooled 6 melts of about 100 atoms (starting temperature 3300 to 3800 K) at 73 to 83 K/ps, with its pressure corrected to DFT's, to 45% of their starting temperature, and then to 300 K in a few ps. VASP, in r²SCAN+rVV10 without spin, then relaxed each glass's atoms and volume at 0 K. Springs kept the hot anions from pairing. So fast a quench leaves more disorder than a real glass has, and the composition may really crystallise or unmix.", "cell": "Number 2 of 6. One cell's values scatter about the glass's.", "atoms_in_the_cell": {"Al": 24, "Hf": 5, "O": 58, "Sr": 12}, "structure": {"method": "A learned potential's quench, last relaxed in r²SCAN+rVV10 by our DFT code.", "cubic_cell_side_angstrom": 10.938, "positions_angstrom": {"Al": [[2.95, 4.05, 8.84], [9.34, 9.43, 6.2], [6.17, 9.76, 7.08], [8.06, 3.14, 10.76], [6.97, 7.66, 3.25], [4.9, 8.3, 4.4], [7.19, 0.17, 10.18], [10.13, 0.42, 0.3], [10.49, 1.11, 5.01], [6.23, 5.51, 1.14], [10.38, 2.39, 1.89], [5.76, 4.95, 9.16], [8.81, 5.35, 9.28], [2.2, 1.39, 0.68], [2.38, 9.86, 10.04], [4.07, 5.99, 3.37], [9.08, 6.92, 5.12], [2.01, 3.85, 2.34], [5.14, 1.09, 4.76], [7.07, 7.15, 7.33], [10.69, 7.08, 10.93], [2.24, 1.02, 3.82], [0.39, 4.11, 10.67], [10.27, 9.76, 9.13]], "Hf": [[2.51, 9.81, 5.83], [0.95, 9.31, 2.16], [3.93, 7.42, 7.75], [9.83, 4.14, 6.09], [2.76, 3.72, 5.57]], "O": [[2.97, 5.79, 8.52], [8.62, 7.76, 3.67], [2.84, 2.99, 7.43], [10.38, 2.19, 6.4], [7.79, 6.24, 6.02], [0.68, 10.6, 9.92], [2.68, 10.71, 7.54], [9.16, 6.27, 10.85], [0.31, 3.95, 1.63], [9.92, 5.49, 4.52], [3.66, 7.78, 3.27], [7.03, 6.94, 1.69], [10.27, 1.96, 3.52], [4.54, 2.63, 5.34], [2.12, 0.36, 2.2], [5.0, 5.0, 2.25], [9.67, 3.75, 10.24], [6.12, 9.19, 3.48], [3.64, 0.09, 4.46], [2.37, 9.06, 0.73], [5.97, 0.36, 6.14], [1.23, 0.59, 5.21], [9.23, 10.82, 5.09], [5.51, 6.05, 10.55], [10.68, 8.16, 9.58], [6.57, 10.74, 8.57], [3.66, 5.38, 5.03], [5.8, 1.15, 3.13], [5.76, 6.75, 4.21], [8.97, 1.78, 1.0], [7.38, 4.28, 9.37], [2.93, 2.86, 1.25], [6.59, 10.2, 0.58], [1.04, 4.65, 5.97], [2.46, 5.49, 2.61], [3.17, 8.47, 9.26], [2.14, 2.81, 3.81], [7.35, 4.13, 1.15], [0.46, 1.64, 0.6], [9.86, 4.94, 7.87], [4.58, 3.66, 9.4], [4.55, 8.92, 6.0], [10.24, 10.3, 1.68], [6.9, 1.87, 10.29], [3.21, 0.48, 10.49], [0.87, 5.8, 10.47], [5.78, 8.29, 8.08], [1.36, 9.17, 4.07], [2.31, 7.89, 6.53], [1.62, 3.33, 9.73], [8.05, 3.31, 5.87], [0.16, 7.52, 1.66], [8.99, 10.67, 10.04], [7.66, 8.91, 6.54], [10.09, 10.31, 7.53], [10.22, 7.93, 5.97], [8.1, 6.86, 8.65], [5.58, 5.87, 7.62]], "Sr": [[6.13, 4.6, 5.45], [1.0, 1.47, 8.07], [4.57, 1.36, 8.33], [7.18, 8.03, 10.43], [8.11, 1.32, 7.1], [9.24, 5.67, 2.21], [4.51, 10.12, 1.88], [3.03, 6.68, 0.28], [0.64, 6.63, 7.87], [5.34, 2.63, 1.3], [7.97, 10.9, 2.88], [1.27, 6.73, 4.47]]}}, "density": {"method": "The volume that VASP's r²SCAN+rVV10 gave after the learned potential's quench.", "known_error": "It was 4% from the measured density (root mean square) in 45 oxide glasses and dense films.", "g_per_cm3": 4.47}, "thermal_conductivity": {"method": "Calculated by the harmonic theory of Allen and Feldman, in r²SCAN+rVV10 without spin, by our plane-wave PAW DFT code. That relaxed the cell's atoms again at its volume, to 0.003 eV/Å, and found its force constants by perturbation theory, at 500 eV and Γ. They were interpolated to 4×4×4 wavevectors, with the long-ranged forces of the Born charges. A mode's diffusivity sums its couplings to the others by the heat flux, and we gave that sum's delta function a Gaussian's standard deviation of 1.2 meV, which is four spacings of the lower half of the modes. The modes have Bose–Einstein statistics, and the structure is frozen at every temperature. Anharmonicity, the long free paths of sound waves, any electrons' heat and a film's interfaces are left out.", "known_error": "It usually reads low, and it failed its check on films. For about 55 bulk oxide glasses at room temperature, it gave a median 0.8 of the measured value, and 0.65 to 1.1 for eight in ten. About a quarter of those were measured as diffusivities, which we multiplied by our own heat capacities. For 19 oxide and nitride films the median was 0.8 too, but that range was 0.5 to 1.6, and it predicted the changes between one laboratory's films no better than assuming none. In–Zn and In–Ga–Zn oxides read 0.45 to 0.75, and no oxide of Hf or Zr could be checked. Other temperatures are nearly unchecked, and the cold values can be much lower still, as Si₃N₄'s was at 100 K.", "at_300_k_w_per_m_k": 0.846, "along_x_y_and_z_at_300_k_w_per_m_k": [0.828, 0.897, 0.814], "by_temperature_w_per_m_k": {"100 K": 0.418, "150 K": 0.582, "200 K": 0.699, "250 K": 0.784, "300 K": 0.846, "400 K": 0.925, "500 K": 0.971, "600 K": 0.999}}, "dielectric_response": {"method": "Perturbation theory in r²SCAN+rVV10 by our DFT code, on a shifted 2×2×2 mesh, with the ions' part from the harmonic modes at Γ. One soft mode can dominate that part in a cell.", "known_error": "These weren't themselves checked against measurements. In 356 oxide cells both constants were a median 2% above those of a method in VASP, whose static constant erred by about 25% against measured oxides. That one was 1.6 to 1.8 times too high for five of nine films with much La or Zr, and only 0.4 to 0.6 of the four highest measured constants, those of Nb₂O₅, SrTa₂O₆, LaLuO₃ and a bismuth borate.", "electronic_dielectric_constant": 3.06, "static_dielectric_constant": 11.1, "mean_born_charges_e": {"Al": 2.64, "Hf": 4.3, "O": -1.97, "Sr": 2.48}}, "run_times": ["r²SCAN+rVV10 relaxation, perturbation theory with a field and Allen–Feldman sums in our DFT code (99 atoms): 505 s on 16 vCPUs (AMD EPYC)."]}